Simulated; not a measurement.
{"formula": "MoRuP", "space_group": "Pnma", "property": "magnetic ordering temperature, exchange couplings and magnons", "method": {"name": "r²SCAN linear response, with a classical Monte Carlo", "program": "The DFT code and UppASD 6.0.2"}, "notes": ["The spins are turned slightly, with all the electrons free to relax, and the energy is mapped on E = −Σ J e·e over pairs of unit vectors, so a positive J favours parallel spins.", "The Curie–Weiss temperature is much rougher than an ordering temperature, and can have the wrong sign where couplings compete.", "A coupling's neighbours are the number of such pairs that an atom of its first site has, on average.", "The remaining notes are on the crystal's structure and ground state.", "The measured crystal that matches it was made under high pressure, and may be only metastable at normal pressure.", "r²SCAN can give a metal moments that are too large, or that the real one lacks, and can choose the wrong order."], "caution": "Some of these results are doubtful; see the notes after them.", "values": {"neel_temperature_K": 120, "mean_field_temperature_K": 171, "curie_weiss_temperature_K": 117, "model_keeps_the_order": true, "magnon_bandwidth_meV": 184, "fastest_magnon_speed_km_per_s": 25, "mean_spins_with_what_they_induce_μB": {"Mo": 0.71}, "chief_couplings": [{"pair": "Mo–Mo", "distance_Å": 3.03, "neighbours": 2, "spins": "parallel", "J_meV": 7.4}, {"pair": "Mo–Mo", "distance_Å": 3.26, "neighbours": 2, "spins": "opposed", "J_meV": -4.7}, {"pair": "Mo–Mo", "distance_Å": 3.82, "neighbours": 2, "spins": "parallel", "J_meV": 9.0}, {"pair": "Mo–Mo", "distance_Å": 4.81, "neighbours": 4, "spins": "opposed", "J_meV": 0.9}, {"pair": "Mo–Mo", "distance_Å": 5.02, "neighbours": 2, "spins": "parallel", "J_meV": -0.34}, {"pair": "Mo–Mo", "distance_Å": 5.02, "neighbours": 4, "spins": "opposed", "J_meV": 0.25}, {"pair": "Mo–Mo", "distance_Å": 6.55, "neighbours": 2, "spins": "opposed", "J_meV": 1.3}, {"pair": "Mo–Mo", "distance_Å": 7.64, "neighbours": 2, "spins": "parallel", "J_meV": 0.7}, {"pair": "Mo–Mo", "distance_Å": 7.64, "neighbours": 2, "spins": "parallel", "J_meV": 0.1}]}, "structure": {"cell": {"a": 6.106, "b": 3.817, "c": 6.945}, "sites": [["Mo", "4c", 0.0265, 0.25, 0.1676], ["Ru", "4c", 0.1419, 0.25, 0.5673], ["P", "4c", 0.2606, 0.25, 0.8816]], "relaxed_in": "r²SCAN", "starting_structure": "a measured one from the Crystallography Open Database"}, "ground_state": {"method": "r²SCAN", "program": "dft", "energy_above_hull_meV_per_atom": 0, "magnetic_order": "antiferromagnetic"}, "notes_on_the_results": {"notes": ["In this calculation it is a metal.", "All of one atom's couplings add up to: Mo +44.3 meV. In such a sum each counts as positive where it favours this order. The model fades them out between 12 and 24 Å, and each sum is of the faded ones, though the chief couplings are given whole. In the model, parallel spins lie 7.1 meV per spin above this order, with the structure held.", "In the model this order is stable against every small turn, so no spiral, canting or other order lies lower.", "Moments this small change their size as they turn, which the model leaves out, so the temperatures may be wrong by a factor of two or more.", "The magnons are from linear spin-wave theory without anisotropy. The long waves' speed in the slowest direction couldn't be settled. The higher magnons would be broadened by the electrons' spin flips. The model holds these small moments at a fixed size, so its magnons may be far off.", "The response is on a k-mesh of 624 points, with a smearing of 0.1 eV.", "A metal's distant couplings converge slowly. In our test on 142 metals of up to 16 atoms, by the force theorem, a k-mesh 1.5 times as fine, with the couplings faded out by 36 Å, changed the mean-field temperature by a median 1%. It changed those stiffnesses and magnon speeds that we would give as values by a median 3%, and one in ten by over 14%, and it reversed the order's stability against small turns in 9 of the metals.", "The remaining notes are on the crystal's structure and ground state.", "Learned potentials relaxed some other structures of this formula and put them higher, and DFT didn't calculate them, so one may still be lower."]}, "run_times": {"this_property": ["r²SCAN single point (12 atoms, 90 k-points, spin-polarised, light settings): 20 s on 4 vCPUs (AMD EPYC).", "r²SCAN single point with exchange couplings (12 atoms, 624 k-points, spin-polarised): 13 min on 16 vCPUs (Intel Xeon).", "UppASD, classical Heisenberg Monte Carlo temperature scan with the model's ground state and spin waves (4 spins and 2,856 couplings per cell, supercells of some thousands of spins): 4.4 min on 4 vCPUs (AMD EPYC).", "Together these used 3.7 vCPU-hours."]}}